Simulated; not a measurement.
{"formula": "Zn2MnF6", "space_group": "R3", "property": "infrared spectrum", "method": {"name": "r²SCAN+U (U = 1.7 eV on Mn), from the harmonic vibrations at Γ and the Born charges, with those charges from Berry phases, and with the electronic permittivity in HSE06", "program": "dft", "known_error": "In our tests of r²SCAN on 200 measured infrared and Raman lines of 41 crystals, half of the frequencies were within 1.6% and nine in ten within 7%, soft ones worst, but no intensity was compared with a measurement; none of those tests was on a magnet."}, "notes": ["In our tests HSE06's electronic permittivity was 5% below the measured one in MnO, and 7 to 25% below PBEsol+U's in four oxides.", "By symmetry, the optical modes are 8A + 8E, seen in both Raman and infrared spectra.", "Only a few kinds of bond are examined in naming a mode's motion, so it may also stretch others.", "The lines are at their harmonic, transverse frequencies. Stability away from Γ wasn't calculated. Intensities are areas, averaged over directions and for a mole of the formula as it's written. A relative one has the largest as 100. Brackets give the direction of the field that is absorbed. Only the main shares of the kinetic energy are given.", "The remaining notes are on the crystal's structure and ground state.", "In our tests on five chlorides and bromides, the gap in r²SCAN with a U was up to 1.5 eV too narrow. We have tested no fluoride, whose gap may be several eV too narrow.", "r²SCAN+U can choose the wrong magnetic order, or give one to a crystal that really has none."], "caution": "The crystal's structure or ground state is in some doubt; see the notes after the results.", "structure": {"cell": {"a": 5.349, "c": 14.078}, "sites": [["Zn", "3a", 0, 0, 0], ["Zn", "3a", 0, 0, 0.2011], ["Mn", "3a", 0, 0, 0.5043], ["F", "9b", 0.0091, 0.3403, 0.5936], ["F", "9b", 0.0344, 0.6314, 0.7667]], "relaxed_in": "r²SCAN+U (U = 1.7 eV on Mn)", "starting_structure": "a calculated one from the Alexandria database"}, "values": {"infrared_active_lines": 16, "strongest_line_cm-1": 345, "its_intensity_km_per_mol": 569, "total_intensity_km_per_mol": 2028, "highest_polar_longitudinal_frequency_cm-1": 502, "lines": [{"frequency_cm-1": 122, "symmetry": "A (∥ c)", "relative_intensity": 1, "raman_active": true, "kinetic_energy": "Mn 53%, Zn 25%, F 22%"}, {"frequency_cm-1": 142, "symmetry": "E (⊥ c)", "relative_intensity": 2, "raman_active": true, "kinetic_energy": "F 83%, Zn 16%"}, {"frequency_cm-1": 163, "symmetry": "E (⊥ c)", "relative_intensity": 5, "raman_active": true, "kinetic_energy": "Zn 57%, F 27%, Mn 16%"}, {"frequency_cm-1": 179, "symmetry": "A (∥ c)", "relative_intensity": 25, "raman_active": true, "kinetic_energy": "F 73%, Zn 26%"}, {"frequency_cm-1": 192, "symmetry": "A (∥ c)", "relative_intensity": 8, "raman_active": true, "kinetic_energy": "F 67%, Zn 33%"}, {"frequency_cm-1": 194, "symmetry": "E (⊥ c)", "relative_intensity": 33, "raman_active": true, "kinetic_energy": "F 72%, Mn 17%"}, {"frequency_cm-1": 227, "symmetry": "E (⊥ c)", "relative_intensity": 13, "raman_active": true, "kinetic_energy": "F 52%, Zn 34%"}, {"frequency_cm-1": 254, "symmetry": "E (⊥ c)", "relative_intensity": 13, "raman_active": true, "kinetic_energy": "F 82%"}, {"frequency_cm-1": 267, "symmetry": "A (∥ c)", "relative_intensity": 2, "raman_active": true, "kinetic_energy": "Zn 46%, F 41%"}, {"frequency_cm-1": 296, "symmetry": "E (⊥ c)", "relative_intensity": 37, "raman_active": true, "kinetic_energy": "F 73%, Zn 18%", "motion": "stretches Zn–F"}, {"frequency_cm-1": 310, "symmetry": "A (∥ c)", "relative_intensity": 55, "raman_active": true, "kinetic_energy": "F 82%", "motion": "stretches Mn–F and Zn–F"}, {"frequency_cm-1": 328, "symmetry": "A (∥ c)", "relative_intensity": 10, "raman_active": true, "kinetic_energy": "F 81%, Zn 18%", "motion": "stretches Zn–F"}, {"frequency_cm-1": 345, "symmetry": "E (⊥ c)", "relative_intensity": 100, "raman_active": true, "kinetic_energy": "F 83%", "motion": "stretches Zn–F"}, {"frequency_cm-1": 415, "symmetry": "E (⊥ c)", "relative_intensity": 39, "raman_active": true, "kinetic_energy": "F 89%", "motion": "stretches Zn–F"}, {"frequency_cm-1": 441, "symmetry": "A (∥ c)", "relative_intensity": 13, "raman_active": true, "kinetic_energy": "F 98%", "motion": "stretches Zn–F"}, {"frequency_cm-1": 488, "symmetry": "A (∥ c)", "relative_intensity": 0, "raman_active": true, "kinetic_energy": "F 99%", "motion": "stretches Zn–F and Mn–F"}]}, "ground_state": {"method": "r²SCAN+U", "program": "dft", "energy_above_hull_meV_per_atom": 69, "magnetic_order": "ferromagnetic", "kind_of_order_is_decided_in_this_method": false}, "notes_on_the_results": {"notes": ["The Born charges, as means over directions and each element's atoms, are 2.23 for Zn, 2.30 for Mn and −1.13 for F. A line's dipole needn't follow from the mean Born charges, since their principal values run from −1.57 to −0.67 for F.", "The remaining notes are on the crystal's structure and ground state.", "The magnetic order is undecided, since the lowest states are too close to rank with confidence.", "The gap depends on the order: in r²SCAN+U and on the same k-points, another state, with opposed spins and no net moment, has a gap that is 0.17 eV wider."]}, "run_times": {"this_property": ["r²SCAN+U finite-difference Γ-point phonons with their ground state (9 atoms, 5×5×5 k-mesh, spin-polarised): 1.7 min on 16 vCPUs (Intel Xeon).", "r²SCAN+U single point with Berry-phase polarisation (9 atoms, 6×6×6 k-mesh, spin-polarised): 20 s on 4 vCPUs (Intel Xeon).", "r²SCAN+U single point with Berry-phase polarisation, 18 runs (9 atoms, 6×6×6 k-mesh, spin-polarised): 10 to 45 s each on 16 vCPUs, summing to 6.5 min.", "HSE06 single point (9 atoms, 50 k-points, spin-polarised): 39 s on 16 vCPUs (Intel Xeon).", "HSE06 DFPT permittivity and Born charges with their ground state (9 atoms, 50 k-points, further k-points of its own for the field's response, spin-polarised): 2.9 min on 16 vCPUs (Intel Xeon).", "Together these used 3.1 vCPU-hours."]}}